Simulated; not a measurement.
{"material": "amorphous Si₀.₅Sm₀.₅O₁.₂₇N₀.₃₂ on GaN", "family": "amorphous insulators on GaN and silicon carbide", "design": {"channel": "GaN", "host": "Sm", "guest": "Si", "share": 0.5, "nitrogen": 0.2}, "what": "one periodic stack of amorphous Si₀.₅Sm₀.₅O₁.₂₇N₀.₃₂ and GaN(0001), with two interfaces", "formula": "Ga120Sm22H18N136O62Si22", "method": "Quenched from the melt with the learned potential PET-MAD, and partly relaxed in r²SCAN (our DFT code) with the channel's inner planes held. The barriers use this stack's line-up, HSE06 edges for the channel, and dielectric-dependent PBE0 edges for the vibrating glass. The channel is two mirrored halves, whose backs are capped with hydrogen and face each other across a gap.", "check_against_measurements": {"summary": "Barriers for holes were compared with 18 photoemission values from three groups, mostly of simple oxides on GaN. A change of insulator within one group's values was 0.63 eV off, against 1.03 eV for predicting no change, but among the metal oxides alone it was hardly better than predicting no change. Barriers for electrons failed the same check (1.6 eV off, no better than no change), and oxynitrides, the interface's own dipole and the other properties are unchecked.", "properties": {"barrier for holes": {"bar": "missed, with an error in a change of 0.63 eV, where 0.5 was allowed and predicting no change gives 1.03", "least_change_taken_as_resolved": "0.65 eV"}}, "failed": {"barrier for electrons": "an error in a change of 1.63 eV, against a bar of 0.50 and 1.60 for predicting no change"}}, "known_limit": "Against 12 measured cases on GaN and SiC, ten of this method's conduction edges were within about 0.8 eV, as often high as low. MgO's was about 3 eV too low, and that of an oxide of Al and Ti 1.5 eV too high. So a change in the barrier for electrons between insulators was no better than predicting none. Where our DFT code holds a lanthanide's 4f shell in the core, it uses pslibrary's PAW files with an added f projector. That projector was set by agreement with VASP, so a repeat in VASP isn't wholly independent.", "caveats": ["The learned potential treated Sm as Y. DFT has Sm with its 4f shell in the core, so the edges leave out any 4f levels.", "By our own rule, a cell is partly crystallised if its cations' strongest Bragg peak is over half a perfect crystal's. Glassy ones have 0.15 to 0.4 of it, and some lie between.", "The hybrid's gaps of these glasses can miss those of real films by about 2 eV either way. Silica's is 9.9 eV against a measured 8.9 (Afanas'ev and Stesmans, 2000), and MgO's barriers on GaN are 2.3 eV for holes and 0.1 for electrons, against a measured 1.2 and 2.8 (Supardan and colleagues, 2019)."], "against_photoemission": "This very pair wasn't compared. In the check's SiO₂ on GaN, the barrier for holes is within 0.1 eV of the median of 2 series of measurements (whose values span 1.2 eV). Nitrogen moves the valence edge, and this design may miss by another amount.", "quench_ps": 13.8, "partly_crystallised": false, "strongest_bragg_peak_of_the_cations": 0.178, "barriers_ev": {"electrons": 2.005, "holes": 0.275}, "r2scan_gap_at_one_k_point_ev": 1.927, "largest_force_left_ev_angstrom": 0.068, "structure_from_learned_potential": {"lattice_angstrom": [[9.567, 5.524, 0.0], [-9.567, 5.524, 0.0], [0.0, 0.0, 45.78]], "sites_fractional": [["Ga", 0.9978, 0.4988, 0.6174], ["Ga", 0.1577, 0.8282, 0.611], ["Ga", 0.0042, 0.0024, 0.6126], ["Ga", 0.1722, 0.3343, 0.6141], ["Ga", 0.3336, 0.6638, 0.6132], ["Ga", 0.3412, 0.1699, 0.6142], ["Ga", 0.5009, 0.5027, 0.612], ["Ga", 0.669, 0.8332, 0.6112], ["Ga", 0.5046, 0.002, 0.6124], ["Ga", 0.6683, 0.3308, 0.6124], ["Ga", 0.8302, 0.6643, 0.6084], ["Ga", 0.8344, 0.1615, 0.6128], ["N", 0.1643, 0.6635, 0.5999], ["N", 0.3315, 0.9968, 0.6002], ["N", 0.1748, 0.1693, 0.5995], ["N", 0.3343, 0.5002, 0.5977], ["N", 0.5005, 0.8336, 0.5994], ["N", 0.5031, 0.3357, 0.5994], ["N", 0.6646, 0.666, 0.5974], ["N", 0.8356, 0.9999, 0.5975], ["N", 0.67, 0.1645, 0.5983], ["N", 0.8336, 0.4961, 0.5984], ["N", 0.9983, 0.8338, 0.5973], ["N", 0.0017, 0.3335, 0.6017], ["Ga", 0.1659, 0.6652, 0.5567], ["Ga", 0.333, 0.9998, 0.5565], ["Ga", 0.1682, 0.1676, 0.5567], ["Ga", 0.3332, 0.4999, 0.5559], ["Ga", 0.4997, 0.8331, 0.5563], ["Ga", 0.5003, 0.3337, 0.5563], ["Ga", 0.6657, 0.6664, 0.5552], ["Ga", 0.8339, 0.0004, 0.5556], ["Ga", 0.6675, 0.1662, 0.5558], ["Ga", 0.8339, 0.4985, 0.5561], ["Ga", 0.0002, 0.8343, 0.5551], ["Ga", 0.0006, 0.3341, 0.5574], ["N", 0.0, 0.5, 0.5422], ["N", 0.1667, 0.8333, 0.5422], ["N", 0.0, 0.0, 0.5422], ["N", 0.1667, 0.3333, 0.5422], ["N", 0.3333, 0.6667, 0.5422], ["N", 0.3333, 0.1667, 0.5422], ["N", 0.5, 0.5, 0.5422], ["N", 0.6667, 0.8333, 0.5422], ["N", 0.5, 0.0, 0.5422], ["N", 0.6667, 0.3333, 0.5422], ["N", 0.8333, 0.6667, 0.5422], ["N", 0.8333, 0.1667, 0.5422], ["Ga", 0.0, 0.5, 0.4994], ["Ga", 0.1667, 0.8333, 0.4994], ["Ga", 0.0, 0.0, 0.4994], ["Ga", 0.1667, 0.3333, 0.4994], ["Ga", 0.3333, 0.6667, 0.4994], ["Ga", 0.3333, 0.1667, 0.4994], ["Ga", 0.5, 0.5, 0.4994], ["Ga", 0.6667, 0.8333, 0.4994], ["Ga", 0.5, 0.0, 0.4994], ["Ga", 0.6667, 0.3333, 0.4994], ["Ga", 0.8333, 0.6667, 0.4994], ["Ga", 0.8333, 0.1667, 0.4994], ["N", 0.1667, 0.6667, 0.4854], ["N", 0.3333, 1.0, 0.4854], ["N", 0.1667, 0.1667, 0.4854], ["N", 0.3333, 0.5, 0.4854], ["N", 0.5, 0.8333, 0.4854], ["N", 0.5, 0.3333, 0.4854], ["N", 0.6667, 0.6667, 0.4854], ["N", 0.8333, 1.0, 0.4854], ["N", 0.6667, 0.1667, 0.4854], ["N", 0.8333, 0.5, 0.4854], ["N", 0.0, 0.8333, 0.4854], ["N", 1.0, 0.3333, 0.4854], ["Ga", 0.1667, 0.6667, 0.4427], ["Ga", 0.3333, 1.0, 0.4427], ["Ga", 0.1667, 0.1667, 0.4427], ["Ga", 0.3333, 0.5, 0.4427], ["Ga", 0.5, 0.8333, 0.4427], ["Ga", 0.5, 0.3333, 0.4427], ["Ga", 0.6667, 0.6667, 0.4427], ["Ga", 0.8333, 1.0, 0.4427], ["Ga", 0.6667, 0.1667, 0.4427], ["Ga", 0.8333, 0.5, 0.4427], ["Ga", 0.0, 0.8333, 0.4427], ["Ga", 1.0, 0.3333, 0.4427], ["N", 0.0, 0.5, 0.4287], ["N", 0.1667, 0.8333, 0.4287], ["N", 0.0, 0.0, 0.4287], ["N", 0.1667, 0.3333, 0.4287], ["N", 0.3333, 0.6667, 0.4287], ["N", 0.3333, 0.1667, 0.4287], ["N", 0.5, 0.5, 0.4287], ["N", 0.6667, 0.8333, 0.4287], ["N", 0.5, 0.0, 0.4287], ["N", 0.6667, 0.3333, 0.4287], ["N", 0.8333, 0.6667, 0.4287], ["N", 0.8333, 0.1667, 0.4287], ["Ga", 0.0, 0.5, 0.386], ["Ga", 0.1667, 0.8333, 0.386], ["Ga", 0.0, 0.0, 0.386], ["Ga", 0.1667, 0.3333, 0.386], ["Ga", 0.3333, 0.6667, 0.386], ["Ga", 0.3333, 0.1667, 0.386], ["Ga", 0.5, 0.5, 0.386], ["Ga", 0.6667, 0.8333, 0.386], ["Ga", 0.5, 0.0, 0.386], ["Ga", 0.6667, 0.3333, 0.386], ["Ga", 0.8333, 0.6667, 0.386], ["Ga", 0.8333, 0.1667, 0.386], ["N", 0.1667, 0.6667, 0.372], ["N", 0.3333, 1.0, 0.372], ["N", 0.1667, 0.1667, 0.372], ["N", 0.3333, 0.5, 0.372], ["N", 0.5, 0.8333, 0.372], ["N", 0.5, 0.3333, 0.372], ["N", 0.6667, 0.6667, 0.372], ["N", 0.8333, 1.0, 0.372], ["N", 0.6667, 0.1667, 0.372], ["N", 0.8333, 0.5, 0.372], ["N", 0.0, 0.8333, 0.372], ["N", 1.0, 0.3333, 0.372], ["H", 0.3333, 1.0, 0.3497], ["H", 0.1667, 0.1667, 0.3497], ["H", 0.3333, 0.5, 0.3497], ["H", 0.5, 0.8333, 0.3497], ["H", 0.6667, 0.6667, 0.3497], ["H", 0.6667, 0.1667, 0.3497], ["H", 0.8333, 0.5, 0.3497], ["H", 0.0, 0.8333, 0.3497], ["H", 1.0, 0.3333, 0.3497], ["Ga", 0.9926, 0.5014, 0.0013], ["Ga", 0.1669, 0.8383, 0.0017], ["Ga", 0.0037, 0.0071, 0.0009], ["Ga", 0.1713, 0.3386, 0.0035], ["Ga", 0.3204, 0.6636, 0.0011], ["Ga", 0.3339, 0.1742, 0.9976], ["Ga", 0.5012, 0.5079, 0.9979], ["Ga", 0.6651, 0.8332, 0.999], ["Ga", 0.512, 0.0017, 0.9988], ["Ga", 0.6611, 0.3279, 0.0019], ["Ga", 0.8339, 0.6737, 0.9997], ["Ga", 0.8403, 0.1723, 0.9984], ["N", 0.1597, 0.6682, 0.0155], ["N", 0.3408, 0.0055, 0.0115], ["N", 0.1692, 0.169, 0.0153], ["N", 0.3355, 0.5066, 0.0145], ["N", 0.4955, 0.8284, 0.0126], ["N", 0.4979, 0.3387, 0.0136], ["N", 0.6669, 0.6714, 0.0145], ["N", 0.8317, 0.0015, 0.0124], ["N", 0.6735, 0.1663, 0.0147], ["N", 0.8272, 0.5019, 0.0141], ["N", 0.0012, 0.8398, 0.0143], ["N", 0.0006, 0.3381, 0.0139], ["Ga", 0.1658, 0.6667, 0.0576], ["Ga", 0.3353, 0.0018, 0.0558], ["Ga", 0.1677, 0.1663, 0.0573], ["Ga", 0.335, 0.5014, 0.057], ["Ga", 0.4997, 0.8327, 0.0563], ["Ga", 0.4991, 0.3343, 0.0562], ["Ga", 0.6664, 0.6669, 0.0566], ["Ga", 0.8327, 0.0001, 0.0562], ["Ga", 0.6679, 0.1664, 0.057], ["Ga", 0.8323, 0.5005, 0.0568], ["Ga", 0.9996, 0.8338, 0.057], ["Ga", 0.9993, 0.3336, 0.057], ["N", 0.0, 0.5, 0.0707], ["N", 0.1667, 0.8333, 0.0707], ["N", 0.0, 0.0, 0.0707], ["N", 0.1667, 0.3333, 0.0707], ["N", 0.3333, 0.6667, 0.0707], ["N", 0.3333, 0.1667, 0.0707], ["N", 0.5, 0.5, 0.0707], ["N", 0.6667, 0.8333, 0.0707], ["N", 0.5, 0.0, 0.0707], ["N", 0.6667, 0.3333, 0.0707], ["N", 0.8333, 0.6667, 0.0707], ["N", 0.8333, 0.1667, 0.0707], ["Ga", 0.0, 0.5, 0.1135], ["Ga", 0.1667, 0.8333, 0.1135], ["Ga", 0.0, 0.0, 0.1135], ["Ga", 0.1667, 0.3333, 0.1135], ["Ga", 0.3333, 0.6667, 0.1135], ["Ga", 0.3333, 0.1667, 0.1135], ["Ga", 0.5, 0.5, 0.1135], ["Ga", 0.6667, 0.8333, 0.1135], ["Ga", 0.5, 0.0, 0.1135], ["Ga", 0.6667, 0.3333, 0.1135], ["Ga", 0.8333, 0.6667, 0.1135], ["Ga", 0.8333, 0.1667, 0.1135], ["N", 0.1667, 0.6667, 0.1274], ["N", 0.3333, 1.0, 0.1274], ["N", 0.1667, 0.1667, 0.1274], ["N", 0.3333, 0.5, 0.1274], ["N", 0.5, 0.8333, 0.1274], ["N", 0.5, 0.3333, 0.1274], ["N", 0.6667, 0.6667, 0.1274], ["N", 0.8333, 1.0, 0.1274], ["N", 0.6667, 0.1667, 0.1274], ["N", 0.8333, 0.5, 0.1274], ["N", 0.0, 0.8333, 0.1274], ["N", 1.0, 0.3333, 0.1274], ["Ga", 0.1667, 0.6667, 0.1702], ["Ga", 0.3333, 1.0, 0.1702], ["Ga", 0.1667, 0.1667, 0.1702], ["Ga", 0.3333, 0.5, 0.1702], ["Ga", 0.5, 0.8333, 0.1702], ["Ga", 0.5, 0.3333, 0.1702], ["Ga", 0.6667, 0.6667, 0.1702], ["Ga", 0.8333, 1.0, 0.1702], ["Ga", 0.6667, 0.1667, 0.1702], ["Ga", 0.8333, 0.5, 0.1702], ["Ga", 0.0, 0.8333, 0.1702], ["Ga", 1.0, 0.3333, 0.1702], ["N", 0.0, 0.5, 0.1842], ["N", 0.1667, 0.8333, 0.1842], ["N", 0.0, 0.0, 0.1842], ["N", 0.1667, 0.3333, 0.1842], ["N", 0.3333, 0.6667, 0.1842], ["N", 0.3333, 0.1667, 0.1842], ["N", 0.5, 0.5, 0.1842], ["N", 0.6667, 0.8333, 0.1842], ["N", 0.5, 0.0, 0.1842], ["N", 0.6667, 0.3333, 0.1842], ["N", 0.8333, 0.6667, 0.1842], ["N", 0.8333, 0.1667, 0.1842], ["Ga", 0.0, 0.5, 0.2269], ["Ga", 0.1667, 0.8333, 0.2269], ["Ga", 0.0, 0.0, 0.2269], ["Ga", 0.1667, 0.3333, 0.2269], ["Ga", 0.3333, 0.6667, 0.2269], ["Ga", 0.3333, 0.1667, 0.2269], ["Ga", 0.5, 0.5, 0.2269], ["Ga", 0.6667, 0.8333, 0.2269], ["Ga", 0.5, 0.0, 0.2269], ["Ga", 0.6667, 0.3333, 0.2269], ["Ga", 0.8333, 0.6667, 0.2269], ["Ga", 0.8333, 0.1667, 0.2269], ["N", 0.1667, 0.6667, 0.2409], ["N", 0.3333, 1.0, 0.2409], ["N", 0.1667, 0.1667, 0.2409], ["N", 0.3333, 0.5, 0.2409], ["N", 0.5, 0.8333, 0.2409], ["N", 0.5, 0.3333, 0.2409], ["N", 0.6667, 0.6667, 0.2409], ["N", 0.8333, 1.0, 0.2409], ["N", 0.6667, 0.1667, 0.2409], ["N", 0.8333, 0.5, 0.2409], ["N", 0.0, 0.8333, 0.2409], ["N", 1.0, 0.3333, 0.2409], ["H", 0.3333, 1.0, 0.2632], ["H", 0.1667, 0.1667, 0.2632], ["H", 0.3333, 0.5, 0.2632], ["H", 0.5, 0.8333, 0.2632], ["H", 0.6667, 0.6667, 0.2632], ["H", 0.6667, 0.1667, 0.2632], ["H", 0.8333, 0.5, 0.2632], ["H", 0.0, 0.8333, 0.2632], ["H", 1.0, 0.3333, 0.2632], ["N", 0.3368, 0.6543, 0.6546], ["Sm", 0.3119, 0.8188, 0.6721], ["O", 0.3575, 0.8761, 0.9203], ["O", 0.9772, 0.6214, 0.8593], ["O", 0.9866, 0.1242, 0.7614], ["O", 0.6568, 0.7056, 0.7317], ["O", 0.1507, 0.6132, 0.8209], ["O", 0.4972, 0.0117, 0.6539], ["O", 0.4142, 0.3568, 0.7486], ["O", 0.3743, 0.1655, 0.6553], ["O", 0.3638, 0.0204, 0.6969], ["N", 0.0665, 0.4409, 0.8807], ["O", 0.6432, 0.1644, 0.8399], ["Si", 0.1217, 0.6637, 0.9481], ["Sm", 0.6267, 0.3015, 0.8743], ["Sm", 0.8823, 0.8436, 0.8158], ["O", 0.604, 0.3545, 0.8226], ["O", 0.9161, 0.6833, 0.6978], ["Si", 0.3975, 0.3905, 0.7145], ["O", 0.8278, 0.9371, 0.6976], ["O", 0.3895, 0.5659, 0.8964], ["Sm", 0.7253, 0.0337, 0.9256], ["O", 0.1758, 0.3124, 0.8555], ["O", 0.135, 0.8092, 0.9613], ["Si", 0.8467, 0.9897, 0.664], ["Sm", 0.2198, 0.0088, 0.8494], ["Si", 0.5118, 0.1573, 0.6707], ["Sm", 0.5414, 0.951, 0.8609], ["O", 0.4992, 0.5348, 0.6528], ["N", 0.823, 0.6911, 0.9587], ["O", 0.8449, 0.4705, 0.7439], ["Si", 0.9924, 0.5353, 0.8871], ["Si", 0.0233, 0.6474, 0.825], ["O", 0.6137, 0.1245, 0.8995], ["Si", 0.0037, 0.2749, 0.7509], ["O", 0.6606, 0.0361, 0.7434], ["O", 0.3713, 0.2335, 0.8628], ["Sm", 0.1719, 0.0559, 0.6843], ["O", 0.3966, 0.7055, 0.7782], ["Si", 0.9595, 0.6553, 0.6654], ["N", 0.6785, 0.7982, 0.7871], ["Sm", 0.2986, 0.8312, 0.8047], ["O", 0.8986, 0.1825, 0.9571], ["Si", 0.315, 0.3112, 0.8405], ["O", 0.6869, 0.6511, 0.9107], ["O", 0.1733, 0.3761, 0.7524], ["Sm", 0.7925, 0.9504, 0.7428], ["Si", 0.5556, 0.0338, 0.7669], ["N", 0.0962, 0.6753, 0.9111], ["Sm", 0.0067, 0.7355, 0.7413], ["N", 0.659, 0.5266, 0.776], ["Si", 0.0622, 0.2879, 0.8824], ["Sm", 0.6183, 0.3546, 0.7409], ["O", 0.5562, 0.9525, 0.7976], ["Sm", 0.2704, 0.5585, 0.8522], ["O", 0.1819, 0.3307, 0.9637], ["O", 0.0903, 0.6036, 0.7628], ["O", 0.6518, 0.2905, 0.9629], ["O", 0.6647, 0.8232, 0.9553], ["Si", 0.3462, 0.5142, 0.6645], ["O", 0.5386, 0.3319, 0.9135], ["O", 0.8788, 0.9486, 0.905], ["O", 0.6089, 0.218, 0.7011], ["Sm", 0.6909, 0.6729, 0.6845], ["Si", 0.0526, 0.1997, 0.9468], ["O", 0.2198, 0.3653, 0.6533], ["Si", 0.296, 0.944, 0.729], ["O", 0.8264, 0.1279, 0.6552], ["O", 0.0294, 0.0455, 0.9598], ["N", 0.0014, 0.0155, 0.6527], ["O", 0.6498, 0.283, 0.6513], ["O", 0.5566, 0.4462, 0.703], ["Si", 0.8922, 0.9971, 0.8711], ["N", 0.1121, 0.2362, 0.9125], ["O", 0.3622, 0.5157, 0.7022], ["Sm", 0.8317, 0.3018, 0.6832], ["O", 0.9808, 0.5259, 0.9604], ["Si", 0.9339, 0.474, 0.7728], ["O", 0.6118, 0.1991, 0.7798], ["O", 0.1773, 0.9461, 0.8988], ["N", 0.3017, 0.8547, 0.8617], ["O", 0.2569, 0.6513, 0.9604], ["Sm", 0.7477, 0.4729, 0.9375], ["Si", 0.5328, 0.7862, 0.8007], ["Sm", 0.3605, 0.3641, 0.9265], ["O", 0.5637, 0.0025, 0.9598], ["O", 0.2427, 0.7733, 0.718], ["N", 0.0818, 0.8164, 0.8139], ["O", 0.5909, 0.8558, 0.8972], ["Si", 0.7176, 0.511, 0.8085], ["O", 0.9383, 0.2678, 0.7193], ["Si", 0.6975, 0.6843, 0.765], ["O", 0.7047, 0.8466, 0.6511], ["Sm", 0.4375, 0.7244, 0.9293], ["O", 0.4212, 0.4775, 0.8392], ["N", 0.9679, 0.5098, 0.6586], ["Sm", 0.0005, 0.8745, 0.9299], ["Sm", 0.2141, 0.1819, 0.7629], ["O", 0.2593, 0.246, 0.7066], ["O", 0.9052, 0.1522, 0.8731], ["O", 0.3988, 0.0696, 0.8169], ["Sm", 0.5943, 0.6706, 0.8671], ["O", 0.1148, 0.8003, 0.6544], ["N", 0.156, 0.9664, 0.7331], ["Sm", 0.269, 0.5982, 0.7427], ["O", 0.7382, 0.6279, 0.8332], ["O", 0.2552, 0.2187, 0.8107], ["Si", 0.6721, 0.6787, 0.9454], ["O", 0.8283, 0.6593, 0.6487], ["Sm", 0.471, 0.1154, 0.936], ["Si", 0.5596, 0.1906, 0.8142], ["O", 0.828, 0.4422, 0.8973], ["N", 0.3882, 0.9695, 0.759], ["O", 0.8745, 0.7953, 0.7642], ["N", 0.5125, 0.5447, 0.9569], ["N", 0.4744, 0.7494, 0.8351], ["O", 0.9354, 0.329, 0.7759], ["N", 0.8814, 0.524, 0.8038], ["Si", 0.2367, 0.835, 0.8958], ["O", 0.0149, 0.9962, 0.8518], ["O", 0.3379, 0.1849, 0.9575], ["O", 0.7587, 0.8914, 0.8512]]}, "structure_after_r2scan": {"lattice_angstrom": [[9.567, 5.524, 0.0], [-9.567, 5.524, 0.0], [0.0, 0.0, 45.78]], "sites_fractional": [["Ga", 0.9974, 0.4959, 0.6178], ["Ga", 0.1577, 0.8267, 0.6115], ["Ga", 0.0016, 0.0004, 0.6111], ["Ga", 0.1697, 0.33, 0.6133], ["Ga", 0.3319, 0.661, 0.6128], ["Ga", 0.3399, 0.1679, 0.614], ["Ga", 0.4994, 0.4996, 0.6112], ["Ga", 0.6665, 0.831, 0.6106], ["Ga", 0.5025, 0.9999, 0.6125], ["Ga", 0.6677, 0.3294, 0.6128], ["Ga", 0.8308, 0.6628, 0.6085], ["Ga", 0.832, 0.1595, 0.6138], ["N", 0.163, 0.6619, 0.5998], ["N", 0.3303, 0.9951, 0.5999], ["N", 0.1743, 0.1672, 0.5988], ["N", 0.3326, 0.4972, 0.5972], ["N", 0.4985, 0.8318, 0.599], ["N", 0.5026, 0.3334, 0.5991], ["N", 0.6647, 0.6642, 0.5974], ["N", 0.8323, 0.9988, 0.5971], ["N", 0.6687, 0.1627, 0.5985], ["N", 0.8333, 0.4942, 0.5985], ["N", 0.9985, 0.8315, 0.5971], ["N", 0.9996, 0.3303, 0.6016], ["Ga", 0.1655, 0.6651, 0.5569], ["Ga", 0.3327, 0.9995, 0.5566], ["Ga", 0.1686, 0.1677, 0.5564], ["Ga", 0.333, 0.4996, 0.5556], ["Ga", 0.4994, 0.8332, 0.5563], ["Ga", 0.5003, 0.3333, 0.5563], ["Ga", 0.666, 0.6663, 0.5552], ["Ga", 0.8333, 0.0007, 0.5555], ["Ga", 0.6675, 0.1661, 0.5562], ["Ga", 0.8338, 0.498, 0.5563], ["Ga", 0.0004, 0.8338, 0.5552], ["Ga", 0.9999, 0.3335, 0.5576], ["N", 0.0, 0.5, 0.5422], ["N", 0.1667, 0.8333, 0.5422], ["N", 0.0, 0.0, 0.5422], ["N", 0.1667, 0.3333, 0.5422], ["N", 0.3333, 0.6667, 0.5422], ["N", 0.3333, 0.1667, 0.5422], ["N", 0.5, 0.5, 0.5422], ["N", 0.6667, 0.8333, 0.5422], ["N", 0.5, 0.0, 0.5422], ["N", 0.6667, 0.3333, 0.5422], ["N", 0.8333, 0.6667, 0.5422], ["N", 0.8333, 0.1667, 0.5422], ["Ga", 0.0, 0.5, 0.4994], ["Ga", 0.1667, 0.8333, 0.4994], ["Ga", 0.0, 0.0, 0.4994], ["Ga", 0.1667, 0.3333, 0.4994], ["Ga", 0.3333, 0.6667, 0.4994], ["Ga", 0.3333, 0.1667, 0.4994], ["Ga", 0.5, 0.5, 0.4994], ["Ga", 0.6667, 0.8333, 0.4994], ["Ga", 0.5, 0.0, 0.4994], ["Ga", 0.6667, 0.3333, 0.4994], ["Ga", 0.8333, 0.6667, 0.4994], ["Ga", 0.8333, 0.1667, 0.4994], ["N", 0.1667, 0.6667, 0.4854], ["N", 0.3333, 1.0, 0.4854], ["N", 0.1667, 0.1667, 0.4854], ["N", 0.3333, 0.5, 0.4854], ["N", 0.5, 0.8333, 0.4854], ["N", 0.5, 0.3333, 0.4854], ["N", 0.6667, 0.6667, 0.4854], ["N", 0.8333, 1.0, 0.4854], ["N", 0.6667, 0.1667, 0.4854], ["N", 0.8333, 0.5, 0.4854], ["N", 0.0, 0.8333, 0.4854], ["N", 1.0, 0.3333, 0.4854], ["Ga", 0.1667, 0.6667, 0.4427], ["Ga", 0.3333, 1.0, 0.4427], ["Ga", 0.1667, 0.1667, 0.4427], ["Ga", 0.3333, 0.5, 0.4427], ["Ga", 0.5, 0.8333, 0.4427], ["Ga", 0.5, 0.3333, 0.4427], ["Ga", 0.6667, 0.6667, 0.4427], ["Ga", 0.8333, 1.0, 0.4427], ["Ga", 0.6667, 0.1667, 0.4427], ["Ga", 0.8333, 0.5, 0.4427], ["Ga", 0.0, 0.8333, 0.4427], ["Ga", 1.0, 0.3333, 0.4427], ["N", 0.0, 0.5, 0.4287], ["N", 0.1667, 0.8333, 0.4287], ["N", 0.0, 0.0, 0.4287], ["N", 0.1667, 0.3333, 0.4287], ["N", 0.3333, 0.6667, 0.4287], ["N", 0.3333, 0.1667, 0.4287], ["N", 0.5, 0.5, 0.4287], ["N", 0.6667, 0.8333, 0.4287], ["N", 0.5, 0.0, 0.4287], ["N", 0.6667, 0.3333, 0.4287], ["N", 0.8333, 0.6667, 0.4287], ["N", 0.8333, 0.1667, 0.4287], ["Ga", 0.0, 0.5, 0.386], ["Ga", 0.1667, 0.8333, 0.386], ["Ga", 0.0, 0.0, 0.386], ["Ga", 0.1667, 0.3333, 0.386], ["Ga", 0.3333, 0.6667, 0.386], ["Ga", 0.3333, 0.1667, 0.386], ["Ga", 0.5, 0.5, 0.386], ["Ga", 0.6667, 0.8333, 0.386], ["Ga", 0.5, 0.0, 0.386], ["Ga", 0.6667, 0.3333, 0.386], ["Ga", 0.8333, 0.6667, 0.386], ["Ga", 0.8333, 0.1667, 0.386], ["N", 0.1667, 0.6667, 0.372], ["N", 0.3333, 1.0, 0.372], ["N", 0.1667, 0.1667, 0.372], ["N", 0.3333, 0.5, 0.372], ["N", 0.5, 0.8333, 0.372], ["N", 0.5, 0.3333, 0.372], ["N", 0.6667, 0.6667, 0.372], ["N", 0.8333, 1.0, 0.372], ["N", 0.6667, 0.1667, 0.372], ["N", 0.8333, 0.5, 0.372], ["N", 0.0, 0.8333, 0.372], ["N", 1.0, 0.3333, 0.372], ["H", 0.3333, 1.0, 0.3497], ["H", 0.1667, 0.1667, 0.3497], ["H", 0.3333, 0.5, 0.3497], ["H", 0.5, 0.8333, 0.3497], ["H", 0.6667, 0.6667, 0.3497], ["H", 0.6667, 0.1667, 0.3497], ["H", 0.8333, 0.5, 0.3497], ["H", 0.0, 0.8333, 0.3497], ["H", 1.0, 0.3333, 0.3497], ["Ga", 0.9944, 0.502, 0.0013], ["Ga", 0.1684, 0.8388, 0.0017], ["Ga", 0.0035, 0.0074, 0.0011], ["Ga", 0.1719, 0.339, 0.0035], ["Ga", 0.3206, 0.6636, 0.0009], ["Ga", 0.3332, 0.1739, 0.9981], ["Ga", 0.5026, 0.5078, 0.9981], ["Ga", 0.6661, 0.8333, 0.9991], ["Ga", 0.5129, 0.0011, 0.9988], ["Ga", 0.6595, 0.3244, 0.0026], ["Ga", 0.8354, 0.6745, 0.0003], ["Ga", 0.8405, 0.1729, 0.9991], ["N", 0.1606, 0.6687, 0.0156], ["N", 0.342, 0.0056, 0.0118], ["N", 0.1686, 0.1694, 0.0156], ["N", 0.3362, 0.507, 0.0145], ["N", 0.4959, 0.8274, 0.0129], ["N", 0.4978, 0.3381, 0.014], ["N", 0.6681, 0.672, 0.0149], ["N", 0.8321, 0.0016, 0.0129], ["N", 0.6736, 0.1643, 0.0154], ["N", 0.8276, 0.5006, 0.0141], ["N", 0.0035, 0.8413, 0.0145], ["N", 0.0019, 0.3392, 0.0144], ["Ga", 0.1659, 0.6668, 0.0575], ["Ga", 0.3355, 0.0019, 0.0556], ["Ga", 0.1675, 0.1664, 0.0573], ["Ga", 0.335, 0.5016, 0.0569], ["Ga", 0.4997, 0.8324, 0.0561], ["Ga", 0.4989, 0.3343, 0.0563], ["Ga", 0.6664, 0.667, 0.0566], ["Ga", 0.8326, 0.9999, 0.0562], ["Ga", 0.6678, 0.1659, 0.0572], ["Ga", 0.8323, 0.5004, 0.0567], ["Ga", 0.0, 0.8342, 0.057], ["Ga", 0.9995, 0.3338, 0.057], ["N", 0.0, 0.5, 0.0707], ["N", 0.1667, 0.8333, 0.0707], ["N", 0.0, 0.0, 0.0707], ["N", 0.1667, 0.3333, 0.0707], ["N", 0.3333, 0.6667, 0.0707], ["N", 0.3333, 0.1667, 0.0707], ["N", 0.5, 0.5, 0.0707], ["N", 0.6667, 0.8333, 0.0707], ["N", 0.5, 0.0, 0.0707], ["N", 0.6667, 0.3333, 0.0707], ["N", 0.8333, 0.6667, 0.0707], ["N", 0.8333, 0.1667, 0.0707], ["Ga", 0.0, 0.5, 0.1135], ["Ga", 0.1667, 0.8333, 0.1135], ["Ga", 0.0, 0.0, 0.1135], ["Ga", 0.1667, 0.3333, 0.1135], ["Ga", 0.3333, 0.6667, 0.1135], ["Ga", 0.3333, 0.1667, 0.1135], ["Ga", 0.5, 0.5, 0.1135], ["Ga", 0.6667, 0.8333, 0.1135], ["Ga", 0.5, 0.0, 0.1135], ["Ga", 0.6667, 0.3333, 0.1135], ["Ga", 0.8333, 0.6667, 0.1135], ["Ga", 0.8333, 0.1667, 0.1135], ["N", 0.1667, 0.6667, 0.1274], ["N", 0.3333, 1.0, 0.1274], ["N", 0.1667, 0.1667, 0.1274], ["N", 0.3333, 0.5, 0.1274], ["N", 0.5, 0.8333, 0.1274], ["N", 0.5, 0.3333, 0.1274], ["N", 0.6667, 0.6667, 0.1274], ["N", 0.8333, 1.0, 0.1274], ["N", 0.6667, 0.1667, 0.1274], ["N", 0.8333, 0.5, 0.1274], ["N", 0.0, 0.8333, 0.1274], ["N", 1.0, 0.3333, 0.1274], ["Ga", 0.1667, 0.6667, 0.1702], ["Ga", 0.3333, 1.0, 0.1702], ["Ga", 0.1667, 0.1667, 0.1702], ["Ga", 0.3333, 0.5, 0.1702], ["Ga", 0.5, 0.8333, 0.1702], ["Ga", 0.5, 0.3333, 0.1702], ["Ga", 0.6667, 0.6667, 0.1702], ["Ga", 0.8333, 1.0, 0.1702], ["Ga", 0.6667, 0.1667, 0.1702], ["Ga", 0.8333, 0.5, 0.1702], ["Ga", 0.0, 0.8333, 0.1702], ["Ga", 1.0, 0.3333, 0.1702], ["N", 0.0, 0.5, 0.1842], ["N", 0.1667, 0.8333, 0.1842], ["N", 0.0, 0.0, 0.1842], ["N", 0.1667, 0.3333, 0.1842], ["N", 0.3333, 0.6667, 0.1842], ["N", 0.3333, 0.1667, 0.1842], ["N", 0.5, 0.5, 0.1842], ["N", 0.6667, 0.8333, 0.1842], ["N", 0.5, 0.0, 0.1842], ["N", 0.6667, 0.3333, 0.1842], ["N", 0.8333, 0.6667, 0.1842], ["N", 0.8333, 0.1667, 0.1842], ["Ga", 0.0, 0.5, 0.2269], ["Ga", 0.1667, 0.8333, 0.2269], ["Ga", 0.0, 0.0, 0.2269], ["Ga", 0.1667, 0.3333, 0.2269], ["Ga", 0.3333, 0.6667, 0.2269], ["Ga", 0.3333, 0.1667, 0.2269], ["Ga", 0.5, 0.5, 0.2269], ["Ga", 0.6667, 0.8333, 0.2269], ["Ga", 0.5, 0.0, 0.2269], ["Ga", 0.6667, 0.3333, 0.2269], ["Ga", 0.8333, 0.6667, 0.2269], ["Ga", 0.8333, 0.1667, 0.2269], ["N", 0.1667, 0.6667, 0.2409], ["N", 0.3333, 1.0, 0.2409], ["N", 0.1667, 0.1667, 0.2409], ["N", 0.3333, 0.5, 0.2409], ["N", 0.5, 0.8333, 0.2409], ["N", 0.5, 0.3333, 0.2409], ["N", 0.6667, 0.6667, 0.2409], ["N", 0.8333, 1.0, 0.2409], ["N", 0.6667, 0.1667, 0.2409], ["N", 0.8333, 0.5, 0.2409], ["N", 0.0, 0.8333, 0.2409], ["N", 1.0, 0.3333, 0.2409], ["H", 0.3333, 1.0, 0.2632], ["H", 0.1667, 0.1667, 0.2632], ["H", 0.3333, 0.5, 0.2632], ["H", 0.5, 0.8333, 0.2632], ["H", 0.6667, 0.6667, 0.2632], ["H", 0.6667, 0.1667, 0.2632], ["H", 0.8333, 0.5, 0.2632], ["H", 0.0, 0.8333, 0.2632], ["H", 1.0, 0.3333, 0.2632], ["N", 0.3335, 0.6448, 0.6535], ["Sm", 0.3165, 0.8121, 0.6752], ["O", 0.3591, 0.8638, 0.9192], ["O", 0.9781, 0.619, 0.8566], ["O", 0.9774, 0.096, 0.7716], ["O", 0.6276, 0.6955, 0.7305], ["O", 0.1459, 0.6113, 0.8174], ["O", 0.4935, 0.009, 0.6537], ["O", 0.4068, 0.3754, 0.749], ["O", 0.3713, 0.1629, 0.6546], ["O", 0.3628, 0.0246, 0.6974], ["N", 0.0652, 0.4425, 0.8816], ["O", 0.6935, 0.1921, 0.8391], ["Si", 0.1244, 0.6657, 0.9477], ["Sm", 0.6277, 0.3101, 0.8735], ["Sm", 0.8921, 0.872, 0.8102], ["O", 0.6143, 0.3605, 0.8207], ["O", 0.9182, 0.6717, 0.6985], ["Si", 0.3905, 0.3836, 0.7139], ["O", 0.83, 0.9243, 0.6959], ["O", 0.393, 0.559, 0.895], ["Sm", 0.7302, 0.039, 0.9246], ["O", 0.1734, 0.3113, 0.856], ["O", 0.1431, 0.8127, 0.9613], ["Si", 0.8404, 0.9828, 0.6629], ["Sm", 0.2283, 0.0179, 0.8503], ["Si", 0.5085, 0.1552, 0.6702], ["Sm", 0.5556, 0.9644, 0.8579], ["O", 0.4936, 0.5244, 0.6517], ["N", 0.8291, 0.6944, 0.9598], ["O", 0.8293, 0.4201, 0.741], ["Si", 0.9926, 0.54, 0.8858], ["Si", 0.019, 0.6457, 0.8217], ["O", 0.6112, 0.1251, 0.8985], ["Si", 0.9942, 0.244, 0.7584], ["O", 0.6204, 0.0097, 0.739], ["O", 0.3742, 0.2498, 0.8666], ["Sm", 0.1584, 0.0425, 0.6836], ["O", 0.3904, 0.7081, 0.7785], ["Si", 0.9615, 0.6496, 0.6657], ["N", 0.671, 0.7919, 0.7855], ["Sm", 0.3019, 0.8374, 0.8056], ["O", 0.9001, 0.1897, 0.9587], ["Si", 0.3149, 0.3138, 0.8417], ["O", 0.6907, 0.6545, 0.9117], ["O", 0.1602, 0.3483, 0.7564], ["Sm", 0.786, 0.9561, 0.7406], ["Si", 0.5518, 0.04, 0.766], ["N", 0.0933, 0.679, 0.9106], ["Sm", 0.007, 0.7269, 0.7441], ["N", 0.6614, 0.5261, 0.7729], ["Si", 0.0588, 0.2889, 0.8827], ["Sm", 0.596, 0.3303, 0.7419], ["O", 0.5567, 0.953, 0.795], ["Sm", 0.2677, 0.5622, 0.8508], ["O", 0.182, 0.3331, 0.9638], ["O", 0.0774, 0.5663, 0.7582], ["O", 0.6457, 0.278, 0.9643], ["O", 0.6707, 0.8237, 0.9561], ["Si", 0.341, 0.504, 0.663], ["O", 0.5406, 0.3279, 0.9152], ["O", 0.8723, 0.9439, 0.903], ["O", 0.6058, 0.2103, 0.7006], ["Sm", 0.6853, 0.6639, 0.6842], ["Si", 0.0508, 0.2026, 0.9475], ["O", 0.2141, 0.3543, 0.6526], ["Si", 0.2992, 0.9547, 0.7301], ["O", 0.821, 0.1232, 0.6562], ["O", 0.0239, 0.0466, 0.9603], ["N", 0.9932, 0.0112, 0.6505], ["O", 0.6481, 0.2828, 0.6516], ["O", 0.5451, 0.4287, 0.7018], ["Si", 0.8916, 0.0005, 0.8699], ["N", 0.1014, 0.2307, 0.9129], ["O", 0.3527, 0.5028, 0.7002], ["Sm", 0.8328, 0.299, 0.689], ["O", 0.9848, 0.5284, 0.9607], ["Si", 0.9235, 0.4483, 0.7707], ["O", 0.6377, 0.2023, 0.7806], ["O", 0.2023, 0.9593, 0.9005], ["N", 0.2943, 0.8426, 0.8606], ["O", 0.2567, 0.6496, 0.9604], ["Sm", 0.7506, 0.4685, 0.9393], ["Si", 0.5306, 0.7858, 0.7994], ["Sm", 0.3596, 0.3617, 0.9241], ["O", 0.5599, 0.9953, 0.9601], ["O", 0.265, 0.7877, 0.724], ["N", 0.0781, 0.8151, 0.8099], ["O", 0.594, 0.8557, 0.8953], ["Si", 0.7232, 0.5174, 0.8055], ["O", 0.9165, 0.2066, 0.7268], ["Si", 0.6865, 0.6803, 0.7623], ["O", 0.6957, 0.8422, 0.6505], ["Sm", 0.4443, 0.7183, 0.9292], ["O", 0.419, 0.4773, 0.8365], ["N", 0.9716, 0.5049, 0.6592], ["Sm", 0.0028, 0.8775, 0.9286], ["Sm", 0.2209, 0.1674, 0.764], ["O", 0.2551, 0.2347, 0.7084], ["O", 0.9032, 0.1544, 0.8729], ["O", 0.4395, 0.0813, 0.824], ["Sm", 0.6029, 0.6744, 0.8651], ["O", 0.1162, 0.7971, 0.6549], ["N", 0.1482, 0.9571, 0.7331], ["Sm", 0.2725, 0.576, 0.7436], ["O", 0.7493, 0.6376, 0.8295], ["O", 0.2608, 0.2048, 0.8142], ["Si", 0.6779, 0.6789, 0.9465], ["O", 0.8338, 0.6573, 0.6486], ["Sm", 0.4556, 0.1011, 0.9355], ["Si", 0.596, 0.2038, 0.815], ["O", 0.8303, 0.4511, 0.8965], ["N", 0.3963, 0.0303, 0.76], ["O", 0.8602, 0.7925, 0.759], ["N", 0.5185, 0.5431, 0.9575], ["N", 0.4765, 0.753, 0.8338], ["O", 0.9267, 0.3088, 0.7806], ["N", 0.8828, 0.5247, 0.7993], ["Si", 0.2404, 0.8317, 0.8951], ["O", 0.0172, 0.9977, 0.8526], ["O", 0.3281, 0.1795, 0.9584], ["O", 0.7609, 0.9056, 0.8483]]}, "definitions": "The barrier for holes is the channel's valence edge less the insulator's, and that for electrons is the insulator's conduction edge less the channel's. By our own rule, the glass's valence edge passes over one filled level for every 20 anions, which in oxides usually puts it 0.2 to 0.7 eV under the highest, and with nitrogen can put it further. Its conduction edge passes over up to as many empty levels that are spread over fewer than ten atoms.", "run_times": ["r²SCAN and HSE06 on the channel's crystal in our DFT code (4 atoms): 11 s on 16 vCPUs (Intel Xeon).", "melt, quench and vibrations of the glass with PET-MAD, 6 runs (109 atoms): 1,698 to 2,359 s each on 4 vCPUs (AMD EPYC).", "r²SCAN relaxation of the glass in our DFT code, 6 runs (109 atoms): 157 to 579 s each on 16 vCPUs (AMD EPYC, Intel Xeon).", "levels of the glass in our DFT code, once with HSE06 and twice with dielectric-dependent PBE0, 6 runs (109 atoms): 177 to 545 s each on 16 vCPUs (AMD EPYC, Intel Xeon).", "melt and quench of the insulator on the channel with PET-MAD, 10 runs (290 atoms): 582 to 1,493 s each on 16 vCPUs (AMD EPYC, Intel Xeon).", "r²SCAN relaxation of the stack in our DFT code, 10 runs (380 atoms): 425 to 920 s each on 16 vCPUs (AMD EPYC, Intel Xeon)."]}